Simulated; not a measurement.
{"formula": "Sr2CuGaO3S", "space_group": "P4/nmm", "property": "point defect", "of": {"defect": "O vacancy", "site": ["O", "4f", 0.75, 0.25, 0.2884]}, "method": {"name": "DD-RSH-CAM supercell at one k-point, with the atoms held where r²SCAN left them after a search in PBEsol, and corrected for its size", "program": "VASP 6.6.1, with our DFT code for the band gap and the permittivities, and pydefect 0.10.1 for the correction", "known_error": "Seven anion vacancies' levels were 0.2 eV from measured ones on average."}, "notes": ["The remaining notes are on the crystal's structure and ground state.", "r²SCAN puts Cu's and Ag's filled d levels too high, so such a compound's gap is typically 0.8 to 1.5 eV too narrow, and can close."], "caution": "Some of these results are doubtful; see the notes after them.", "structure": {"origin_choice": 2, "cell": {"a": 3.858, "c": 15.749}, "sites": [["Sr", "2c", 0.25, 0.25, 0.1843], ["Sr", "2c", 0.25, 0.25, 0.4133], ["Cu", "2a", 0.75, 0.25, 0], ["Ga", "2c", 0.25, 0.25, 0.6884], ["O", "2c", 0.25, 0.25, 0.5693], ["O", "4f", 0.75, 0.25, 0.2884], ["S", "2c", 0.25, 0.25, 0.9099]], "relaxed_in": "r²SCAN", "starting_structure": "a calculated one from the Materials Project"}, "values": {"host_band_gap_eV": 3.09, "stable_charges": [2, 1, 0], "further_charges_may_be_stable": true, "transition_levels": [{"charges": "+2/+1", "above_valence_band_eV": 1.68, "below_conduction_band_eV": 1.41}, {"charges": "+1/0", "above_valence_band_eV": 1.74, "below_conduction_band_eV": 1.35}]}, "ground_state": {"method": "r²SCAN", "program": "our DFT code", "energy_above_hull_meV_per_atom": 15, "magnetic_order": "none"}, "notes_on_the_results": {"notes": ["Charges from +2 to 0 were calculated, in a supercell of 128 atoms whose images lie 10.9 Å apart. There, at one mean-value k-point, away from Γ, VASP relaxed eight defect structures with PBEsol, and then, with r²SCAN, the best at each charge that the defect held. A relaxation stops, often at its first step in the second functional, once it is predicted to gain under 4 meV more in the first or 8 meV in the second, and that gain is counted. One that runs out of steps may have up to 50 meV left. The size correction (after Kumagai and Oba) uses a static permittivity of 13.2 to 16.0 by axis. Of two sites it is on the one that is lowest at a charge of +2, by 0.77 eV in PBEsol. Its other charges were started only there, and on another site its levels may differ.", "VASP then ran DD-RSH-CAM on three of the defect's structures and on the perfect cell, with the atoms held. Those are the states that were stable in r²SCAN or might become so, and the hybrid hasn't tested any other charge. The valence-band top is the perfect cell's highest level, moved by r²SCAN's step from its k-point to the true top, and the gap of 3.1 eV is DD-RSH-CAM's by our DFT code. DD-RSH-CAM's share of exact exchange falls from 100% at short range to 20% at long range, which is the inverse of the crystal's electronic permittivity, and is half way between at 0.3 Å. In our tests DD-RSH-CAM gives Cu₂O its measured gap, but makes those of CuCl, CuBr and CuI 0.5 to 0.8 eV too wide.", "As the Fermi level rises through the gap, the defect's charge goes from +2 to +1, then 0. (+2/+1) lies 1.68 eV above the valence-band top and 1.41 eV below the conduction-band bottom. (+1/0) lies 1.74 eV above the valence-band top and 1.35 eV below the conduction-band bottom. No negative state was found to be stable in the gap.", "Counting from the valence-band top, the study from r²SCAN's energies, in HSE06's gap of 2.1 eV, has (+2/+1) at 0.93 eV; (+1/0) at 1.01 eV. That puts (+2/+1) 1.13 eV and (+1/0) 1.05 eV below HSE06's conduction-band bottom.", "At a charge of +2, its 2 nearest Ga (at first 1.96 Å away) move about 0.25 Å outwards. At a charge of +1, with one unpaired electron and 64% of the atoms' spin on two Ga and five O, its 2 nearest Ga (at first 1.96 Å away) move about 0.1 Å outwards. At a charge of 0, its 2 nearest Ga (at first 1.96 Å away) move about 0.1 Å inwards.", "No run was made at a negative charge, since the search stops where PBEsol shows no level of the defect's own for more electrons, so such a state isn't ruled out.", "The charge +1 is stable by only 0.03 eV, which is within this method's error, so it may not be stable at all."]}, "run_times": {"this_property": ["Our DFT code, r²SCAN DFPT permittivity and Born charges with their ground state (16 atoms, 98 k-points, further k-points of its own for the field's response): 48 s on 16 vCPUs (AMD EPYC).", "Our DFT code, RPA@r²SCAN dielectric matrix at one q-point with its ground state (16 atoms, 4 k-points, 978 empty bands, 150 eV screening cutoff): 30 s on 16 vCPUs (AMD EPYC).", "Our DFT code, DD-RSH-CAM single point (16 atoms, 98 k-points): 1.9 min on 16 vCPUs (AMD EPYC).", "Our DFT code, r²SCAN single point (16 atoms, 36 k-points): 10 s on 4 vCPUs (AMD EPYC).", "Our DFT code, HSE06 single point (16 atoms, 98 k-points): 77 s on 16 vCPUs (AMD EPYC).", "Our DFT code, r²SCAN single point with band energies (16 atoms, 98 k-points, bands at 4 k-points): 14 s on 4 vCPUs (AMD EPYC).", "Our DFT code, r²SCAN DFPT Γ-point phonons, permittivity and Born charges with their ground state (16 atoms, 98 k-points, further k-points of its own for the field's response): 64 s on 16 vCPUs (AMD EPYC).", "pydefect, finite-size charge corrections, 9 runs: 2 to 3 s each on 4 vCPUs (AMD EPYC), summing to 22 s.", "Its runs, timed or not, include those on the perfect crystal, and the semilocal search for the defect's structures."]}}